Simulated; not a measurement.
{"formula": "BaZnIn2Sn", "space_group": "I4mm", "property": "electric field gradients and quadrupole couplings", "method": {"name": "r²SCAN", "program": "dft", "known_error": "In our tests on 74 crystals, 83 quadrupole couplings of various elements lay typically 10% from the measured ones, and within 25% four times in five, though small ones can be far off."}, "notes": ["The gradients are for atoms at rest. Vzz is the tensor's principal value of largest size. A coupling is the size of eQVzz/h, for the isotope's tabulated quadrupole moment Q (Stone, IAEA, INDC(NDS)-0833, 2021).", "Spin–orbit coupling is left out, which can move the gradients at and beside In and Sn. In our tests it moved some heavy elements' by next to nothing, and Bi's in Bi₂Se₃ by over half."], "caution": "Some of these results are doubtful; see the notes after them.", "structure": {"cell": {"a": 4.89, "c": 11.639}, "sites": [["Ba", "2a", 0, 0, 0], ["Zn", "2a", 0, 0, 0.3719], ["In", "4b", 0, 0.5, 0.2579], ["Sn", "2a", 0, 0, 0.6034]], "relaxed_in": "r²SCAN", "starting_structure": "a guess, made by putting other elements into another crystal's structure, and relaxing or resizing it with learned potentials"}, "values": {"sites": {"Ba": {"Vzz_1e21_V_per_m2": 3.81, "asymmetry": 0.0, "isotope": "137Ba", "quadrupole_coupling_size_MHz": 21.7, "highest_NQR_line_MHz": 10.9}, "Zn": {"Vzz_1e21_V_per_m2": -0.14, "asymmetry": 0.0, "isotope": "67Zn", "quadrupole_coupling_size_MHz": 0.398, "highest_NQR_line_MHz": 0.12}, "In": {"Vzz_1e21_V_per_m2": 9.07, "asymmetry": 0.67, "Vzz_axis": "at right angles to c", "isotope": "115In", "quadrupole_coupling_size_MHz": 169, "highest_NQR_line_MHz": 27.2}, "Sn": {"Vzz_1e21_V_per_m2": -2.01, "asymmetry": 0.0}}}, "ground_state": {"method": "r²SCAN", "program": "dft", "energy_above_hull_meV_per_atom": 7, "magnetic_order": "none"}, "notes_on_the_results": {"notes": ["By Löwdin's projections, In's p orbital along the axis of Vzz holds 0.58 electrons, and the two across it 0.80 each on average. These counts move charge from anions to cations, so they compare only between sites with like neighbours, and to about 0.03 electron. In our tests such counts followed large changes of a gradient, but not always those of about 10%.", "At Ba, Zn and Sn, a coarser mesh of k-points may change the gradient by up to a quarter, or by 0.04 × 10²¹ V/m² where it is small."]}, "run_times": {"this_property": ["r²SCAN single point with electric field gradients (5 atoms, 3,087 k-points): 15 s on 16 vCPUs (AMD EPYC).", "r²SCAN single point with electric field gradients (5 atoms, 1,600 k-points): 37 s on 4 vCPUs (AMD EPYC).", "r²SCAN single point (5 atoms, 600 k-points): 26 s on 4 vCPUs (AMD EPYC).", "Together these used 8.2 vCPU-minutes."]}}